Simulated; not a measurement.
{"formula": "Cs2CuCl4", "space_group": "Pnma", "property": "phonon spectrum", "method": {"name": "harmonic phonons by finite displacements in r²SCAN+rVV10", "program": "The DFT code for the forces and phonopy 4.13 for the interpolation, with our own scripts for the force constants and sums", "known_error": "In our tests of r²SCAN on magnetic insulators, mostly with a U, the highest optical frequency at Γ, without any longitudinal shift, was typically 1% from the measured one and at worst 35% (17 crystals), and the entropy, which lacks the spins' part, up to 22% too low (4)."}, "notes": ["The force constants are from frozen waves at 8 distinct wavevectors, on a superlattice that is at least 14 Å across.", "Its magnetic state has less symmetry than its space group, as has any distortion that comes with it, which can split modes, and where it makes two kinds of one named point, the softer is listed.", "The LO–TO splitting is from Born charges and ε∞ found by perturbation theory with PBEsol+U, on the crystal as relaxed in PBEsol+U, with a U of 7 eV on Cu, so the longitudinal modes and the highest frequency are less sure than the rest.", "The optical frequencies at Γ are without the shift of the longitudinal modes.", "The sums over the modes are given whether or not the crystal survives to each temperature, and leave out anharmonicity, thermal expansion and the spins' part.", "The forces are those of its calculated ferrimagnetic order at 0 K.", "An instability between the calculated wavevectors could be missed, as could a weak one to a uniform strain.", "The Debye temperature is that of a Debye spectrum with the same mean frequency, and can lie far from the usual one, which rests on the sound waves.", "The dispersion's lines are in the reciprocal axes of the conventional cell, and run from Γ up to the wave that doubles the primitive cell. A point with * is interpolated, which is least sure for the lowest branches, and can make a real mode imaginary. At ζ = 0 the longitudinal modes have their shift for that direction. The moments make some equivalent directions unlike. Each line is only one of those, and its indices don't say which.", "Wavevectors q are in the reciprocal axes of the conventional cell.", "The remaining notes are on the crystal's structure and ground state.", "A real form can lie above another if it is made at high pressure or temperature. DFT can also misrank two forms, as r²SCAN puts rutile above anatase, and hcp Co above bcc.", "Without a U, the gap in r²SCAN+rVV10 of a compound with moments on an open d shell can be several times too narrow.", "r²SCAN+rVV10 can choose the wrong magnetic order, or give one to a crystal that really has none."], "caution": "The crystal's structure or ground state is in some doubt; see the notes after the results.", "structure": {"cell": {"a": 9.673, "b": 7.49, "c": 12.2}, "sites": [["Cs", "4c", 0.0091, 0.25, 0.1702], ["Cs", "4c", 0.1323, 0.25, 0.6059], ["Cu", "4c", 0.2308, 0.25, 0.9189], ["Cl", "4c", 0.0031, 0.25, 0.8787], ["Cl", "4c", 0.3491, 0.25, 0.077], ["Cl", "8d", 0.2067, 0.0167, 0.357]], "relaxed_in": "r²SCAN+rVV10", "starting_structure": "a measured one from the Crystallography Open Database"}, "values": {"has_imaginary_modes": false, "highest_frequency_cm-1": 328, "optical_frequencies_at_gamma_cm-1": [27, 27, 28, 29, 32, 33, 36, 38, 38, 39, 41, 42, 45, 46, 48, 49, 50, 50, 51, 52, 53, 57, 59, 59, 61, 63, 64, 64, 70, 71, 74, 76, 77, 77, 79, 80, 80, 82, 85, 87, 88, 91, 98, 100, 100, 109, 112, 115, 116, 119, 121, 125, 130, 132, 133, 134, 135, 135, 138, 139, 141, 146, 149, 150, 152, 244, 248, 251, 251, 284, 285, 287, 295, 297, 298, 300, 300, 301, 302, 302, 302], "highest_longitudinal_frequency_at_gamma_cm-1": 320, "frequencies_at_zone_boundary_cm-1": {"q = (0, 0, 1/2)": [13, 13, 19, 19, 29, 29, 35, 35, 37, 37, 37, 37, 40, 40, 45, 45, 47, 47, 50, 50, 51, 51, 52, 52, 55, 55, 56, 56, 62, 62, 62, 62, 75, 75, 77, 77, 80, 80, 80, 80, 87, 87, 90, 90, 96, 96, 100, 100, 112, 112, 115, 115, 123, 123, 132, 132, 134, 134, 135, 135, 136, 136, 140, 140, 147, 147, 151, 152, 246, 246, 252, 252, 284, 284, 296, 296, 297, 298, 300, 300, 301, 301, 302, 302], "q = (1/2, 0, 0)": [18, 18, 24, 24, 29, 29, 32, 32, 38, 38, 39, 39, 45, 45, 46, 46, 48, 48, 50, 50, 50, 50, 52, 52, 56, 56, 59, 59, 59, 59, 68, 68, 72, 72, 76, 76, 79, 79, 80, 80, 84, 84, 88, 88, 96, 96, 97, 97, 112, 112, 117, 117, 121, 121, 132, 132, 133, 133, 135, 135, 136, 136, 140, 140, 149, 150, 150, 151, 247, 247, 252, 252, 287, 287, 293, 293, 298, 298, 301, 301, 302, 302, 302, 302], "q = (1/2, 0, 1/2)": [22, 22, 23, 23, 32, 32, 32, 32, 36, 36, 37, 37, 46, 46, 49, 49, 49, 49, 49, 49, 51, 51, 54, 54, 56, 56, 56, 56, 58, 58, 62, 62, 71, 71, 76, 76, 79, 79, 80, 80, 86, 86, 87, 87, 96, 96, 99, 99, 110, 110, 117, 117, 125, 126, 130, 130, 132, 132, 135, 135, 137, 137, 140, 140, 148, 148, 151, 151, 248, 248, 252, 252, 289, 289, 291, 291, 298, 298, 300, 300, 302, 302, 302, 302], "q = (0, 1/2, 0)": [22, 22, 27, 27, 33, 33, 35, 35, 36, 36, 36, 36, 39, 39, 47, 47, 49, 49, 51, 51, 56, 56, 56, 56, 62, 62, 63, 63, 69, 69, 71, 71, 73, 73, 73, 73, 79, 79, 83, 83, 91, 91, 94, 94, 99, 99, 99, 99, 106, 106, 107, 107, 118, 118, 121, 121, 139, 139, 141, 141, 142, 142, 143, 143, 147, 147, 150, 150, 243, 243, 244, 244, 283, 283, 284, 284, 293, 293, 293, 293, 318, 318, 327, 327], "q = (0, 1/2, 1/2)": [26, 26, 30, 30, 31, 31, 33, 33, 37, 37, 39, 39, 44, 44, 45, 45, 48, 48, 48, 48, 54, 54, 58, 58, 59, 59, 60, 60, 67, 67, 71, 71, 74, 74, 74, 74, 79, 79, 82, 82, 94, 94, 96, 96, 97, 97, 101, 101, 105, 105, 105, 105, 121, 121, 121, 121, 139, 139, 140, 140, 141, 141, 144, 144, 146, 146, 151, 151, 242, 242, 245, 245, 283, 283, 284, 284, 292, 292, 294, 295, 318, 318, 326, 326], "q = (1/2, 1/2, 0)": [30, 30, 30, 30, 36, 36, 36, 36, 39, 39, 39, 39, 43, 43, 43, 43, 48, 48, 48, 48, 57, 57, 57, 57, 64, 64, 64, 64, 65, 65, 65, 65, 72, 72, 72, 72, 81, 81, 81, 81, 91, 91, 91, 91, 99, 99, 99, 99, 106, 106, 106, 106, 122, 122, 122, 122, 140, 140, 140, 140, 142, 142, 142, 142, 148, 148, 148, 148, 244, 244, 244, 244, 284, 284, 284, 284, 293, 293, 293, 293, 322, 322, 322, 322], "q = (1/2, 1/2, 1/2)": [32, 32, 32, 32, 37, 37, 37, 37, 40, 40, 40, 40, 43, 43, 43, 43, 47, 47, 47, 47, 55, 55, 55, 55, 60, 60, 60, 60, 68, 68, 68, 68, 73, 73, 73, 73, 80, 80, 80, 80, 94, 94, 94, 94, 98, 98, 98, 98, 107, 107, 107, 107, 122, 122, 122, 122, 140, 140, 140, 140, 142, 142, 142, 142, 148, 148, 148, 148, 244, 244, 244, 244, 284, 284, 284, 284, 293, 293, 293, 293, 322, 322, 322, 322]}, "dispersion_cm-1": {"(ζ, 0, 0)": {"ζ = 0": [0, 0, 0, 27, 27, 28, 29, 32, 33, 36, 37, 38, 39, 41, 42, 45, 45, 48, 49, 50, 50, 51, 53, 55, 57, 59, 59, 61, 64, 64, 64, 71, 71, 75, 76, 77, 77, 79, 80, 80, 82, 85, 88, 91, 94, 98, 100, 100, 110, 112, 115, 116, 119, 121, 125, 132, 133, 135, 135, 135, 138, 139, 139, 141, 149, 150, 151, 152, 244, 248, 251, 254, 284, 285, 287, 297, 298, 299, 300, 301, 302, 302, 302, 305], "ζ = 1/4*": [10, 12, 24, 24, 28, 29, 32, 32, 34, 35, 37, 38, 40, 43, 45, 46, 46, 47, 49, 51, 51, 52, 52, 52, 58, 58, 59, 61, 61, 62, 64, 71, 71, 72, 76, 78, 78, 79, 80, 80, 83, 84, 88, 90, 94, 96, 99, 100, 110, 113, 116, 116, 120, 121, 128, 132, 133, 134, 135, 136, 137, 137, 139, 140, 149, 149, 151, 151, 245, 249, 250, 253, 285, 287, 289, 296, 298, 299, 300, 301, 302, 302, 302, 303], "ζ = 1/2": [18, 18, 24, 24, 29, 29, 32, 32, 38, 38, 39, 39, 45, 45, 46, 46, 48, 48, 50, 50, 50, 50, 52, 52, 56, 56, 59, 59, 59, 59, 68, 68, 72, 72, 76, 76, 79, 79, 80, 80, 84, 84, 88, 88, 96, 96, 97, 97, 112, 112, 117, 117, 121, 121, 132, 132, 133, 133, 135, 135, 136, 136, 140, 140, 149, 150, 150, 151, 247, 247, 252, 252, 287, 287, 293, 293, 298, 298, 301, 301, 302, 302, 302, 302]}, "(0, ζ, 0)": {"ζ = 0": [0, 0, 0, 27, 27, 28, 29, 32, 33, 36, 37, 38, 39, 42, 42, 45, 45, 49, 50, 50, 50, 51, 53, 53, 57, 59, 61, 63, 64, 64, 71, 71, 72, 74, 76, 77, 77, 79, 80, 82, 85, 86, 87, 88, 91, 98, 100, 100, 109, 112, 115, 116, 119, 121, 125, 130, 132, 133, 135, 135, 135, 138, 139, 141, 146, 149, 150, 152, 244, 248, 251, 251, 284, 285, 287, 295, 297, 298, 299, 300, 301, 302, 302, 320], "ζ = 1/4*": [12, 13, 27, 29, 30, 32, 33, 34, 37, 37, 37, 38, 39, 40, 42, 44, 46, 48, 49, 49, 52, 55, 56, 56, 60, 62, 62, 64, 65, 66, 68, 72, 73, 74, 75, 77, 78, 80, 83, 84, 85, 88, 89, 90, 92, 98, 99, 100, 107, 109, 112, 115, 119, 120, 120, 126, 135, 136, 138, 138, 139, 139, 142, 142, 146, 148, 149, 151, 243, 246, 247, 248, 283, 284, 286, 286, 294, 294, 295, 296, 312, 312, 316, 325], "ζ = 1/2": [22, 22, 27, 27, 33, 33, 35, 35, 36, 36, 36, 36, 39, 39, 47, 47, 49, 49, 51, 51, 56, 56, 56, 56, 62, 62, 63, 63, 69, 69, 71, 71, 73, 73, 73, 73, 79, 79, 83, 83, 91, 91, 94, 94, 99, 99, 99, 99, 106, 106, 107, 107, 118, 118, 121, 121, 139, 139, 141, 141, 142, 142, 143, 143, 147, 147, 150, 150, 243, 243, 244, 244, 283, 283, 284, 284, 293, 293, 293, 293, 318, 318, 327, 327]}, "(0, 0, ζ)": {"ζ = 0": [0, 0, 0, 27, 27, 28, 29, 33, 33, 36, 37, 38, 39, 41, 42, 45, 45, 48, 49, 50, 50, 51, 53, 53, 57, 59, 59, 61, 63, 64, 65, 71, 71, 74, 76, 77, 77, 80, 80, 82, 82, 85, 87, 91, 94, 100, 100, 100, 109, 114, 115, 116, 121, 125, 130, 132, 133, 134, 135, 135, 135, 138, 139, 141, 146, 149, 150, 152, 244, 248, 251, 253, 284, 285, 295, 295, 297, 298, 299, 300, 301, 302, 302, 302], "ζ = 1/4*": [6, 10, 20, 20, 27, 28, 29, 32, 34, 37, 37, 40, 41, 41, 42, 45, 47, 48, 49, 50, 50, 51, 51, 54, 55, 57, 59, 60, 60, 63, 64, 64, 72, 77, 77, 77, 79, 80, 80, 81, 84, 86, 88, 91, 94, 98, 100, 100, 110, 113, 115, 116, 122, 124, 132, 132, 133, 134, 135, 135, 135, 137, 139, 140, 146, 148, 151, 152, 244, 247, 251, 253, 284, 285, 295, 295, 297, 298, 300, 300, 301, 302, 302, 302], "ζ = 1/2": [13, 13, 19, 19, 29, 29, 35, 35, 37, 37, 37, 37, 40, 40, 45, 45, 47, 47, 50, 50, 51, 51, 52, 52, 55, 55, 56, 56, 62, 62, 62, 62, 75, 75, 77, 77, 80, 80, 80, 80, 87, 87, 90, 90, 96, 96, 100, 100, 112, 112, 115, 115, 123, 123, 132, 132, 134, 134, 135, 135, 136, 136, 140, 140, 147, 147, 151, 152, 246, 246, 252, 252, 284, 284, 296, 296, 297, 298, 300, 300, 301, 301, 302, 302]}}, "density_of_states": {"bin_width_cm-1": 20, "percent_of_modes": [1, 13, 17, 13, 13, 6, 10, 8, 0, 0, 0, 0, 5, 0, 9, 4, 1]}, "mean_frequency_cm-1": 119, "mean_frequency_by_element_cm-1": {"Cs": 54, "Cu": 159, "Cl": 143}, "debye_temperature_of_the_mean_frequency_K": 229, "widest_gap_cm-1": 90, "branch_groups": [{"branches": 68, "range_cm-1": [0, 152], "kinetic_energy_percent": {"Cl": 53, "Cs": 35, "Cu": 12}}, {"branches": 4, "range_cm-1": [242, 254], "kinetic_energy_percent": {"Cl": 85, "Cu": 14}}, {"branches": 12, "range_cm-1": [283, 328], "kinetic_energy_percent": {"Cl": 70, "Cu": 30}}], "zero_point_energy_meV_per_atom": 22.2, "vibrational_free_energy_meV_per_atom": {"50 K": 20, "100 K": 12, "200 K": -19, "298 K": -61, "600 K": -234, "1000 K": -523}, "vibrational_entropy_J_per_K_mol_atoms": {"50 K": 10.3, "100 K": 21.6, "200 K": 36.4, "298 K": 45.7, "600 K": 62.8, "1000 K": 75.5}, "isochoric_heat_capacity_J_per_K_mol_atoms": {"50 K": 13.3, "100 K": 19.1, "200 K": 22.9, "298 K": 23.9, "600 K": 24.7, "1000 K": 24.8}, "isochoric_specific_heat_at_298_K_J_per_g_K": 0.356, "mean_on_site_force_constant_N_per_m": {"Cs": 27, "Cu": 134, "Cl": 58}, "rms_displacement_along_one_axis_at_298_K_Å": {"Cs": 0.185, "Cu": 0.155, "Cl": 0.196}, "rms_displacement_along_one_axis_at_0_K_Å": {"Cs": 0.054, "Cu": 0.053, "Cl": 0.071}, "rms_displacement_by_axis_at_298_K_Å": {"Cs": {"a": 0.17, "b": 0.212, "c": 0.168}, "Cu": {"a": 0.152, "b": 0.157, "c": 0.156}, "Cl": {"a": 0.181, "b": 0.205, "c": 0.201}}}, "ground_state": {"method": "r²SCAN+rVV10", "program": "dft", "energy_above_hull_meV_per_atom": 14, "magnetic_order": "ferrimagnetic", "kind_of_order_is_decided_in_this_method": false}, "notes_on_the_results": {"notes": ["The zone's boundary is listed only where a wave doubles the cell. The softest mode there has 57% of its kinetic energy on Cs, 30% on Cl and 13% on Cu, and moves the atoms mostly along b.", "The remaining notes are on the crystal's structure and ground state.", "The crystal lies 14 meV per atom above another structure of this formula, one built by analogy in space group Cmce.", "The magnetic order is undecided, since the lowest states are too close to rank with confidence.", "The gap depends on the order: in r²SCAN+rVV10 and on the same k-points, another state, with opposed spins and no net moment, has a gap that is 0.16 eV wider."]}, "run_times": {"this_property": ["r²SCAN+rVV10 single point, 429 runs (spin-polarised): from 85 s (28 atoms, 96 k-points) to 5.9 min (56 atoms, 48 k-points) on 16 vCPUs (AMD EPYC), summing to 27 h.", "PBEsol+U single point, 2 runs (28 atoms, 12 k-points, spin-polarised): 40 to 48 s each on 4 vCPUs (AMD EPYC).", "PBEsol+U single point, 2 runs (28 atoms, spin-polarised): 48 s (54 k-points) and 50 s (64 k-points) on 16 vCPUs (AMD EPYC).", "PBEsol+U search for the lowest filling of the orbitals (28 atoms, 4 k-points, spin-polarised, light settings): 57 s on 4 vCPUs (AMD EPYC).", "PBEsol+U relaxation (28 atoms, 24 k-points, spin-polarised, 5 steps): 46 s on 16 vCPUs (AMD EPYC).", "PBEsol+U single point with band energies, 2 runs (28 atoms, 54 k-points, spin-polarised): 64 s (bands at 10 k-points) and 2.3 min (bands at 74 k-points) on 16 vCPUs (AMD EPYC).", "PBEsol+U DFPT permittivity and Born charges with their ground state (28 atoms, 36 k-points, further k-points of its own for the field's response, spin-polarised): 8.6 min on 16 vCPUs (AMD EPYC).", "phonopy, phonon spectrum and thermal properties from given force constants (28 atoms): 12 s on 4 vCPUs (Intel Xeon).", "phonopy, phonon density of states from given force constants (28 atoms): 2 s on 4 vCPUs (Intel Xeon).", "phonopy, phonon dispersion from given force constants (28 atoms): 2 s on 4 vCPUs (Intel Xeon).", "Together these used 442 vCPU-hours."]}}